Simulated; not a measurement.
{"material": "amorphous Zr₅₈La₂₅Hf₁₇ oxide", "nominal_atomic_percent": {"Hf": 5.91, "La": 8.7, "O": 65.22, "Zr": 20.17}, "how_its_cells_were_made": "The learned potential PET-MAD-S 1.6 cooled 6 melts of about 99 atoms (starting temperature 4000 to 4400 K) at 87 to 270 K/ps, with its pressure corrected to DFT's, to 45% of their starting temperature, and then to 300 K in a few ps. VASP, in r²SCAN+rVV10 without spin, then relaxed each glass's atoms and volume at 0 K. Springs kept the hot anions from pairing. So fast a quench leaves more disorder than a real glass has, and the composition may really crystallise or unmix.", "cell": "Number 2 of 6. One cell's values scatter about the glass's.", "atoms_in_the_cell": {"Hf": 6, "La": 10, "O": 67, "Zr": 20}, "structure": {"method": "A learned potential's quench, last relaxed in r²SCAN+rVV10 by our DFT code.", "cubic_cell_side_angstrom": 11.394, "positions_angstrom": {"Hf": [[4.66, 2.79, 2.57], [9.8, 10.82, 4.09], [9.36, 4.16, 5.73], [7.18, 10.14, 10.09], [1.75, 1.31, 9.91], [6.65, 0.04, 5.13]], "La": [[2.45, 5.43, 3.85], [11.11, 3.84, 9.13], [8.37, 1.48, 8.17], [8.93, 8.67, 1.4], [1.18, 10.75, 1.61], [7.31, 3.93, 11.22], [9.72, 1.29, 0.62], [2.39, 6.93, 7.79], [3.58, 4.8, 10.72], [0.75, 7.21, 0.08]], "O": [[1.94, 11.21, 6.02], [3.51, 7.3, 10.06], [6.73, 1.55, 6.45], [5.58, 9.97, 2.23], [1.32, 7.54, 4.08], [10.23, 10.78, 2.15], [8.31, 5.96, 8.27], [7.45, 4.19, 6.32], [5.35, 7.4, 8.23], [0.34, 7.52, 6.68], [4.1, 9.86, 8.23], [1.67, 3.1, 10.86], [7.53, 2.0, 1.16], [6.03, 5.52, 9.83], [1.35, 8.57, 9.47], [9.18, 8.05, 6.36], [5.74, 1.51, 3.87], [2.85, 9.85, 3.22], [5.24, 4.27, 3.98], [10.94, 0.95, 4.49], [10.66, 5.05, 7.04], [2.63, 8.91, 0.69], [7.12, 7.38, 2.94], [11.33, 0.63, 10.35], [1.37, 2.88, 5.69], [2.77, 3.17, 2.66], [5.14, 4.28, 1.34], [9.42, 6.1, 4.57], [5.19, 3.04, 10.48], [5.17, 9.57, 10.61], [8.59, 11.13, 5.89], [6.73, 9.34, 5.23], [7.87, 11.34, 3.45], [9.04, 2.83, 9.88], [0.04, 9.67, 4.77], [2.68, 5.29, 6.09], [2.94, 0.08, 11.09], [4.97, 4.27, 7.24], [11.1, 9.41, 0.03], [6.33, 6.89, 6.0], [0.34, 4.68, 3.06], [2.3, 4.74, 8.7], [6.49, 0.64, 9.66], [4.87, 1.26, 1.25], [10.31, 6.84, 1.68], [1.2, 2.2, 8.13], [7.03, 9.65, 8.0], [8.95, 10.85, 9.37], [7.8, 10.76, 0.56], [10.05, 8.66, 8.76], [9.98, 2.51, 6.81], [10.69, 11.08, 7.53], [1.99, 5.36, 0.95], [10.36, 3.76, 0.94], [4.23, 7.0, 3.23], [3.63, 1.49, 8.9], [7.74, 5.13, 1.78], [9.29, 8.76, 3.83], [3.98, 2.07, 6.26], [0.6, 1.53, 1.5], [5.2, 7.03, 0.89], [11.15, 6.09, 9.59], [3.44, 8.37, 6.07], [1.82, 10.91, 8.82], [9.26, 3.54, 3.9], [7.51, 8.23, 10.71], [4.89, 10.83, 6.01]], "Zr": [[9.73, 4.97, 2.52], [3.47, 0.19, 7.25], [4.83, 1.18, 10.54], [5.36, 8.84, 6.76], [3.09, 9.54, 10.03], [0.28, 1.32, 6.26], [4.19, 8.64, 2.02], [7.75, 7.65, 4.77], [5.86, 5.85, 2.49], [6.62, 0.32, 1.93], [1.01, 3.5, 1.5], [10.11, 6.79, 7.99], [6.42, 5.68, 7.7], [10.88, 7.66, 4.86], [5.63, 7.46, 10.34], [11.29, 10.14, 9.42], [5.69, 3.12, 5.73], [9.0, 9.8, 7.4], [2.7, 3.55, 7.06], [2.1, 9.37, 4.94]]}}, "density": {"method": "The volume that VASP's r²SCAN+rVV10 gave after the learned potential's quench.", "known_error": "It was 4% from the measured density (root mean square) in 45 oxide glasses and dense films.", "g_per_cm3": 6.01}, "thermal_conductivity": {"method": "Calculated by the harmonic theory of Allen and Feldman, in r²SCAN+rVV10 without spin, by our plane-wave PAW DFT code. That relaxed the cell's atoms again at its volume, to 0.003 eV/Å, and found its force constants by perturbation theory, at 500 eV and Γ. They were interpolated to 4×4×4 wavevectors, with the long-ranged forces of the Born charges. A mode's diffusivity sums its couplings to the others by the heat flux, and we gave that sum's delta function a Gaussian's standard deviation of 0.98 meV, which is four spacings of the lower half of the modes. The modes have Bose–Einstein statistics, and the structure is frozen at every temperature. Anharmonicity, the long free paths of sound waves, any electrons' heat and a film's interfaces are left out.", "known_error": "It usually reads low, and it failed its check on films. For about 55 bulk oxide glasses at room temperature, it gave a median 0.8 of the measured value, and 0.65 to 1.1 for eight in ten. About a quarter of those were measured as diffusivities, which we multiplied by our own heat capacities. For 19 oxide and nitride films the median was 0.8 too, but that range was 0.5 to 1.6, and it predicted the changes between one laboratory's films no better than assuming none. In–Zn and In–Ga–Zn oxides read 0.45 to 0.75, and no oxide of Hf or Zr could be checked. Other temperatures are nearly unchecked, and the cold values can be much lower still, as Si₃N₄'s was at 100 K.", "cautions": ["Some of these results are doubtful; see the notes after them."], "at_300_k_w_per_m_k": 0.814, "along_x_y_and_z_at_300_k_w_per_m_k": [0.858, 0.836, 0.749], "by_temperature_w_per_m_k": {"100 K": 0.424, "150 K": 0.578, "200 K": 0.687, "250 K": 0.762, "300 K": 0.814, "400 K": 0.878, "500 K": 0.912, "600 K": 0.933}, "notes_on_the_results": {"cautions": ["In this cell, some interpolated modes away from Γ are imaginary, and are left out."]}}, "dielectric_response": {"method": "Perturbation theory in r²SCAN+rVV10 by our DFT code, on a shifted 2×2×2 mesh, with the ions' part from the harmonic modes at Γ. One soft mode can dominate that part in a cell.", "known_error": "These weren't themselves checked against measurements. In 356 oxide cells both constants were a median 2% above those of a method in VASP, whose static constant erred by about 25% against measured oxides. That one was 1.6 to 1.8 times too high for five of nine films with much La or Zr, and only 0.4 to 0.6 of the four highest measured constants, those of Nb₂O₅, SrTa₂O₆, LaLuO₃ and a bismuth borate.", "electronic_dielectric_constant": 4.29, "static_dielectric_constant": 24.3, "mean_born_charges_e": {"Hf": 4.84, "La": 4.26, "O": -2.57, "Zr": 5.03}}, "notes_on_the_results": {"remarks": ["1 of the 6 melts showed Bragg peaks at first, and ended amorphous only when cooled again, faster."]}, "run_times": ["r²SCAN+rVV10 relaxation, perturbation theory with a field and Allen–Feldman sums in our DFT code (103 atoms): 776 s on 16 vCPUs (AMD EPYC)."]}